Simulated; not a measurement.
{"formula": "BaSnSi3O9", "space_group": "P-6c2", "property": "thermal expansion", "method": {"name": "the quasi-harmonic approximation to first order (Grüneisen's relation), by finite displacements in r²SCAN", "program": "The DFT code for the forces and stresses, with our own scripts for the phonons and their sums", "known_error": "In our test of r²SCAN on 31 insulators without moments, mostly simple and all bonded in three dimensions, the mean coefficient near 300 K was typically 9% from the measured one, and nine in ten were within 20%, while the seven whose axes were compared, all uniaxial, were typically 1 × 10⁻⁶/K off along an axis and 4 at worst, which a crystal that expands more may exceed."}, "notes": ["The phonons are frozen waves at 2 special wavevectors, in supercells of up to 112 atoms, with the crystal pulled and pushed by up to 0.8%.", "The modes and the stiffness are kept as at 0 K, so above 300 K a real crystal's coefficient usually rises further than these do.", "The full quasi-harmonic approximation, which lets the crystal soften as it swells and here, as a simplification, takes each frequency as a straight line in the strain, tends to overshoot in insulators.", "The listed modes are at the volume of 0 K, and their Grüneisen parameters are for pressure from all sides. A single mode's is less sure than a group's, above all at a low frequency.", "Left out are defects, melting and other changes of phase, and any anharmonicity beyond the modes' shift with strain.", "A mean coefficient is over the directions, and at one temperature unless a range is named. The bulk moduli are Reuss's bound. Those at 0 and 300 K are the static lattice's at those temperatures' volumes, so they have only the softening that comes from swelling. The modes are grouped by frequency, and their Grüneisen parameters are weighted by heat capacity. Those, the thermal pressures and any compliances are at the volume of 0 K with zero-point motion, and the mean coefficient is the thermal pressure over three times the modulus there.", "Wavevectors q are in the reciprocal axes of the conventional cell.", "The values leave out spin–orbit coupling.", "The remaining notes are on the crystal's structure and ground state.", "The gap in r²SCAN is typically 20 to 30% too narrow, by our tests."], "caution": "Some of these results are doubtful; see the notes after them.", "structure": {"cell": {"a": 6.753, "c": 9.888}, "sites": [["Ba", "2a", 0, 0, 0], ["Sn", "2c", "1/3", "2/3", 0], ["Si", "6k", 0.4479, 0.0503, 0.25], ["O", "6k", 0.4173, 0.2774, 0.25], ["O", "12l", 0.0873, 0.41, 0.1144]], "relaxed_in": "r²SCAN", "starting_structure": "a measured one from the Crystallography Open Database"}, "values": {"mean_linear_expansion_at_300_K_1e-6_per_K": 2.6, "expansion_by_axis_at_300_K_1e-6_per_K": {"a": 4.6, "b": 4.6, "c": -1.4}, "thermal_pressure_by_axis_at_300_K_MPa_per_K": {"a": 1.1, "b": 1.1, "c": 0.49}, "compliances_at_0_K_per_TPa": {"S11 + S12": 5.3, "S13": -2.21, "S33": 6.86}, "mean_linear_expansion_by_temperature_1e-6_per_K": {"100 K": null, "200 K": 1.8, "300 K": 2.6, "400 K": 3.2, "500 K": 3.6, "700 K": 4.0, "1000 K": 4.3, "1300 K": 4.5}, "mean_linear_expansion_from_300_to_1000_K_1e-6_per_K": 3.8, "fully_quasi_harmonic_expansion_at_300_K_1e-6_per_K": 2.6, "mean_gruneisen_parameter_at_300_K": 0.47, "mean_frequency_by_third_of_the_modes_cm-1": {"lowest": 150, "middle": 404, "highest": 872}, "gruneisen_parameter_by_third_of_the_modes": {"lowest": 0.3, "middle": 0.6, "highest": 0.7}, "part_of_mean_expansion_by_third_of_the_modes_1e-6_per_K": {"lowest": 0.9, "middle": 1.2, "highest": 0.6}, "thermal_pressure_at_300_K_MPa_per_K": 0.91, "zero_point_swelling_percent_of_volume": 0.58, "volume_at_300_K_Å3_per_atom": 14.04, "density_at_300_K_g_per_cm3": 4.09, "static_bulk_modulus_GPa": 119, "bulk_modulus_at_0_K_GPa": 116, "bulk_modulus_at_300_K_GPa": 116, "heat_capacity_at_constant_pressure_at_300_K_J_per_K_mol_atoms": 16.5, "specific_heat_at_300_K_J_per_g_K": 0.477, "calculated_wavevectors": [{"at": "q = (0, 0, 1/4)", "percent_of_zone": 25.0, "modes_as_cm-1_and_gruneisen_parameter": [[31, 0.1], [31, 0.1], [54, 1.2], [68, -0.3], [72, 2.1], [72, 2.1], [80, 1.3], [107, 3.0], [107, 3.0], [123, 1.0], [123, 1.0], [138, -0.8], [138, -0.8], [151, -0.1], [151, -0.1], [156, -1.4], [164, 0.7], [180, -0.32], [199, 0.31], [199, 0.31], [202, -0.21], [202, -0.21], [220, 0.46], [220, 0.46], [226, 0.36], [226, 0.36], [244, 0.52], [258, 0.91], [277, 0.58], [293, 0.03], [293, 0.03], [310, 0.41], [316, 0.15], [316, 0.15], [320, -0.14], [332, -0.24], [380, 0.67], [380, 0.67], [384, 0.6], [384, 0.6], [397, 1.15], [398, 0.29], [398, 0.29], [398, 0.5], [398, 0.5], [418, 1.2], [441, 0.86], [441, 0.86], [459, 1.01], [459, 1.01], [506, 0.82], [506, 0.82], [509, 0.67], [521, 0.76], [525, 0.96], [525, 0.96], [560, 0.7], [564, 0.17], [566, 0.19], [573, 0.7], [629, 0.66], [632, 0.64], [748, 0.66], [748, 0.66], [752, 0.66], [752, 0.66], [922, 0.86], [922, 0.86], [937, 0.92], [937, 0.92], [965, 0.95], [965, 0.95], [965, 0.85], [967, 0.86], [986, 0.97], [986, 0.97], [1019, 0.76], [1022, 0.64], [1022, 0.64], [1024, 0.64], [1024, 0.64], [1036, 0.76], [1105, 0.77], [1117, 0.78]]}, {"at": "q = (1/2, 0, 1/4)", "percent_of_zone": 75.0, "modes_as_cm-1_and_gruneisen_parameter": [[43, -2.0], [60, -0.6], [61, 0.2], [69, 1.1], [79, 0.5], [89, 1.0], [92, 1.8], [97, -0.8], [112, 2.0], [114, -1.3], [126, -0.9], [132, 1.0], [147, 0.0], [155, 0.8], [157, 0.0], [174, 0.88], [177, 0.76], [182, 0.89], [188, -0.27], [190, -0.13], [197, 0.59], [210, 0.04], [212, 0.37], [221, 0.17], [224, 0.47], [231, 0.66], [242, 0.27], [246, 0.17], [249, 0.45], [257, 0.94], [273, -0.09], [275, -0.32], [294, -0.06], [308, 0.05], [320, -0.01], [353, 0.01], [373, 0.76], [386, 0.89], [387, 0.81], [387, 0.63], [394, 0.83], [396, 0.89], [402, 0.56], [409, 0.85], [426, 0.58], [436, 0.37], [470, 0.99], [470, 1.13], [476, 0.83], [481, 0.59], [492, 0.45], [499, 0.59], [511, 0.87], [522, 0.89], [530, 0.94], [531, 0.87], [546, 0.66], [556, 0.15], [559, 0.17], [569, 0.72], [630, 0.74], [631, 0.73], [741, 0.62], [743, 0.65], [757, 0.65], [769, 0.62], [924, 0.85], [929, 0.91], [933, 0.85], [952, 0.88], [955, 0.95], [961, 0.97], [965, 0.86], [968, 0.89], [985, 0.96], [995, 0.97], [1005, 0.78], [1017, 0.77], [1024, 0.76], [1032, 0.66], [1034, 0.68], [1038, 0.67], [1086, 0.77], [1087, 0.62]]}]}, "measured": ["Measured: volume 13.77 Å³/atom (diffraction)."], "ground_state": {"method": "r²SCAN", "program": "dft", "energy_above_hull_meV_per_atom": 0, "magnetic_order": "none"}, "notes_on_the_results": {"notes": ["As a check, a set that samples the zone more coarsely (one special wavevector, in a supercell of 112 atoms) gives a mean coefficient of 2.4 × 10⁻⁶/K and a mean Grüneisen parameter of 0.43, both at 300 K. Along an axis the two sets' coefficients differ by up to 0.3 × 10⁻⁶/K. Both sets were chosen by the learned potentials PET-OMAD and PET-MAD, which give 3.1 and 2.5 × 10⁻⁶/K for the mean coefficient at 300 K, on structures that the potentials relaxed and DFT didn't.", "At 100 K these wavevectors give a mean coefficient of 0.8 × 10⁻⁶/K, which may be far off and isn't counted as a result, since they stand poorly for the lowest modes.", "In the coarser set of wavevectors, the Grüneisen parameters of the groups of modes differ by up to 0.07, and their mean frequencies by up to 1%.", "Modes with a negative Grüneisen parameter cancel 19% of what the rest adds to the mean coefficient. In the coarser set that share is 21%.", "In DFT the crystal has no imaginary mode at the wavevectors that were calculated for these numbers, near the volume that zero-point motion gives it. It is stable throughout the zone in the learned potentials PET-OMAD, PET-MAD and PET-OMat, on structures that the potentials relaxed and DFT didn't.", "A separate calculation of its harmonic spectrum, by frozen waves, found no imaginary mode at its own wavevectors."]}, "run_times": {"this_property": ["The learned potential PET-OMAD, relaxation, and quasi-harmonic phonons in supercells (28-atom unit cell): 9.2 min on 4 vCPUs (AMD EPYC).", "The learned potential PET-MAD, relaxation, and quasi-harmonic phonons in supercells (28-atom unit cell): 12 min on 4 vCPUs (AMD EPYC).", "The learned potential PET-OMat, relaxation, and quasi-harmonic phonons in supercells (28-atom unit cell): 9.2 min on 4 vCPUs (AMD EPYC).", "r²SCAN single point, 24 runs (28 atoms, 100 k-points): 24 to 37 s each on 4 vCPUs (AMD EPYC), summing to 11 min.", "r²SCAN single point, 112 runs (112 atoms): from 22 s (6 k-points) to 76 s (16 k-points) on 16 vCPUs (AMD EPYC), summing to 69 min.", "Together these used 21 vCPU-hours."]}}